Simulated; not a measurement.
{"formula": "BaAg2GeSe2S2", "space_group": "C2", "property": "piezoelectric response", "method": {"name": "r²SCAN+rVV10, from the Berry phases and stresses of strained cells, the Born charges and the vibrations at Γ, at 0 K, with the response to a field in r²SCAN", "program": "dft", "known_error": "In our tests of r²SCAN on three crystals like wurtzite, d₃₃ was 2 to 20% from the measured one, and a soft crystal's coefficients, or those whose electrons' and atoms' parts largely cancel, can be much further off."}, "notes": ["The coefficients are the independent ones of one domain, in Voigt's notation, with x along a and y in the plane of a and b. e is for a held strain, and d for a free crystal. Both change sign in the inverted crystal.", "The remaining notes are on the crystal's structure and ground state.", "r²SCAN+rVV10 puts Cu's and Ag's filled d levels too high, so such a compound's gap is typically 0.6 to 1.1 eV too narrow, and can close."], "values": {"largest_longitudinal_e_C_per_m2": 0.19, "largest_longitudinal_d_pC_per_N": 4.5, "largest_shear_d_pC_per_N": 12.2, "size_of_hydrostatic_d_pC_per_N": 1.8, "largest_longitudinal_g_mV_m_per_N": 43.6, "largest_thickness_coupling_k2_percent": 0.4, "largest_shear_thickness_coupling_k2_percent": 1.4, "largest_clamped_film_e31f_C_per_m2": 0.24, "largest_harvesting_figure_GPa": 0.49, "e_C_per_m2": {"e14": 0.0, "e16": 0.1, "e21": 0.06, "e22": 0.08, "e23": 0.09, "e25": -0.15, "e34": -0.09, "e36": -0.16}, "d_pC_per_N": {"d14": 0.9, "d16": 4.8, "d21": 1.7, "d22": -1.0, "d23": 1.1, "d25": -12.1, "d34": -6.2, "d36": -8.7}, "elastic_constants_GPa": {"C11": 55.7, "C12": 37.1, "C13": 23.3, "C22": 102, "C23": 42.5, "C33": 58.1, "C44": 20.9, "C55": 12.7, "C66": 21.2, "C15": 1.6, "C25": -5.8, "C35": -2.4, "C46": -4.2}}, "structure": {"cell": {"a": 10.664, "b": 6.895, "c": 7.103, "beta": 130.57}, "sites": [["Ag", "4c", 0.1914, 0, 0.6772], ["Ba", "2a", 0, 0.9782, 0], ["Ge", "2b", 0, 0.5046, 0.5], ["Se", "4c", 0.1553, 0.3035, 0.8532], ["S", "4c", 0.1634, 0.6864, 0.4805]], "relaxed_in": "r²SCAN+rVV10", "starting_structure": "a calculated one from the Open Quantum Materials Database"}, "ground_state": {"method": "r²SCAN+rVV10", "program": "dft", "energy_above_hull_meV_per_atom": 4, "magnetic_order": "none"}, "notes_on_the_results": {"notes": ["The longitudinal e is largest in size along (x, y, z) = (−0.65, −0.65, 0.39), at −0.19 C/m². Of that, +0.22 comes from the electrons with the atoms held, and −0.41 from the atoms' shifts.", "A plate's most nearly longitudinal thickness vibration has a coupling k² of up to 0.4%, with the plate's normal along (x, y, z) = (−0.78, 0.52, 0.34). Along it, the static permittivity with the cell held is 12.1, and the stiffness against stretching is 71 GPa. A shear thickness vibration's k² is up to 1.4%, with the normal along (x, y, z) = (−0.16, 0.59, 0.79). Its motion is along (x, y, z) = (0.91, 0.39, −0.15), with an e of 0.15 C/m² in size and a stiffness at zero field of 13.3 GPa. The static permittivity along that normal is 12.9.", "In a film that its substrate holds in the plane, the transverse coefficient e₃₁,f, which is the charge on its faces for a stretch in the plane, is up to 0.24 C/m² in size, with the film's normal along (x, y, z) = (−0.65, 0.38, 0.66). With that normal, e₃₁,f is −0.24 C/m² for a stretch along (x, y, z) = (0.69, 0.65, 0.31), against +0.06 for one across that. Of the −0.24, +0.23 comes from the electrons with the atoms held, and −0.47 from the atoms' shifts. The harvesting figure e₃₁,f²/ε is up to 0.49 GPa, with the normal along (x, y, z) = (−0.69, 0.43, 0.59), where the film's relative permittivity is 13.1.", "In size, the largest longitudinal d is 4.5 pC/N, along (x, y, z) = (−0.72, 0.56, 0.42). The largest voltage coefficient g of a plate with electrodes on its faces, which is d over the free crystal's permittivity, both along its normal, is 43.6 mV m/N, along (x, y, z) = (0.44, 0.60, 0.67). The largest shear coefficient of any cut is 12.2 pC/N in size, with the field along b, and the shear in the plane normal to the field. The hydrostatic coefficient, which is the polarisation that an equal pressure on all sides gives, is 1.8 pC/N in size. For a field along the polar axis, in whichever sense gives the larger result, the least of the three principal strain coefficients is −4.7 pC/N."]}, "run_times": {"this_property": ["r²SCAN+rVV10 finite-difference Γ-point phonons with their ground state (8 atoms, 192 k-points): 2.3 min on 16 vCPUs (AMD EPYC).", "r²SCAN DFPT permittivity and Born charges with their ground state (8 atoms, 192 k-points, further k-points of its own for the field's response): 54 s on 16 vCPUs (AMD EPYC).", "r²SCAN+rVV10 single point with Berry-phase polarisation, 9 runs (8 atoms, 7×7×7 k-mesh): 14 to 22 s each on 16 vCPUs (AMD EPYC), summing to 2.7 min.", "Together these used 95 vCPU-minutes."]}}